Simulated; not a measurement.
{"material": "amorphous Pr₀.₈Hf₀.₂O₁.₆ on 4H-SiC", "family": "amorphous insulators on GaN and silicon carbide", "design": {"channel": "4H-SiC", "host": "Pr", "guest": "Hf", "share": 0.2, "nitrogen": 0}, "what": "one periodic stack of partly crystallised Pr₀.₈Hf₀.₂O₁.₆ and 4H-SiC(0001), with two interfaces", "formula": "Hf7Pr28C120H24O68Si120", "method": "Quenched from the melt with the learned potential PET-MAD, and partly relaxed in r²SCAN (our DFT code) with the channel's inner planes held. The barriers use this stack's line-up, HSE06 edges for the channel, and dielectric-dependent PBE0 edges for the vibrating glass. The channel is two mirrored halves, whose backs are capped with hydrogen and face each other across a gap.", "check_against_measurements": {"summary": "Barriers for holes were compared with 18 photoemission values from three groups, mostly of simple oxides on GaN. A change of insulator within one group's values was 0.63 eV off, against 1.03 eV for predicting no change, but among the metal oxides alone it was hardly better than predicting no change. Barriers for electrons failed the same check (1.6 eV off, no better than no change), and oxynitrides, the interface's own dipole and the other properties are unchecked.", "properties": {"barrier for holes": {"bar": "missed, with an error in a change of 0.63 eV, where 0.5 was allowed and predicting no change gives 1.03", "least_change_taken_as_resolved": "0.65 eV"}}, "failed": {"barrier for electrons": "an error in a change of 1.63 eV, against a bar of 0.50 and 1.60 for predicting no change"}}, "known_limit": "Against 12 measured cases on GaN and SiC, ten of this method's conduction edges were within about 0.8 eV, as often high as low. MgO's was about 3 eV too low, and that of an oxide of Al and Ti 1.5 eV too high. So a change in the barrier for electrons between insulators was no better than predicting none. Where our DFT code holds a lanthanide's 4f shell in the core, it uses pslibrary's PAW files with an added f projector. That projector was set by agreement with VASP, so a repeat in VASP isn't wholly independent.", "caveats": ["The learned potential treated Pr as La. DFT has Pr with its 4f shell in the core, so the edges leave out any 4f levels.", "By our own rule, a cell is partly crystallised if its cations' strongest Bragg peak is over half a perfect crystal's. Glassy ones have 0.15 to 0.4 of it, and some lie between.", "The hybrid's gaps of these glasses can miss those of real films by about 2 eV either way. Silica's is 9.9 eV against a measured 8.9 (Afanas'ev and Stesmans, 2000), and MgO's barriers on GaN are 2.3 eV for holes and 0.1 for electrons, against a measured 1.2 and 2.8 (Supardan and colleagues, 2019)."], "caution": "Some of these results are doubtful; see the notes after them.", "quench_ps": 13.8, "partly_crystallised": true, "strongest_bragg_peak_of_the_cations": 0.653, "barriers_ev": {"electrons": -0.938, "holes": 3.042}, "r2scan_gap_at_one_k_point_ev": 1.438, "largest_force_left_ev_angstrom": 0.35, "structure_from_learned_potential": {"lattice_angstrom": [[9.228, 5.328, 0.0], [-9.228, 5.328, 0.0], [0.0, 0.0, 46.243]], "sites_fractional": [["Si", 0.9952, 0.4935, 0.5917], ["Si", 0.1672, 0.8381, 0.5929], ["Si", 0.9972, 0.9993, 0.5914], ["Si", 0.1618, 0.3313, 0.5916], ["Si", 0.328, 0.6638, 0.5932], ["Si", 0.3311, 0.1668, 0.5924], ["Si", 0.4975, 0.4994, 0.5927], ["Si", 0.6677, 0.8337, 0.5932], ["Si", 0.4986, 0.9985, 0.5939], ["Si", 0.6662, 0.3374, 0.5934], ["Si", 0.8395, 0.6678, 0.5923], ["Si", 0.8325, 0.1664, 0.5926], ["C", 0.1636, 0.6676, 0.5797], ["C", 0.3344, 0.0013, 0.5793], ["C", 0.1647, 0.1653, 0.5786], ["C", 0.3313, 0.4996, 0.579], ["C", 0.4988, 0.8316, 0.5801], ["C", 0.498, 0.3334, 0.5793], ["C", 0.6679, 0.6664, 0.58], ["C", 0.8312, 0.999, 0.5786], ["C", 0.6647, 0.1675, 0.5802], ["C", 0.8318, 0.4993, 0.5784], ["C", 0.0015, 0.8355, 0.5784], ["C", 0.9971, 0.3301, 0.5778], ["Si", 0.1662, 0.6671, 0.5386], ["Si", 0.3337, 0.0002, 0.5384], ["Si", 0.1664, 0.1664, 0.538], ["Si", 0.3331, 0.5002, 0.5383], ["Si", 0.4998, 0.8331, 0.5388], ["Si", 0.4996, 0.3333, 0.5384], ["Si", 0.6668, 0.6666, 0.5386], ["Si", 0.8328, 0.9998, 0.5381], ["Si", 0.6662, 0.1669, 0.5388], ["Si", 0.8327, 0.4996, 0.538], ["Si", 0.0004, 0.8336, 0.5379], ["Si", 0.9992, 0.3325, 0.5377], ["C", 0.1667, 0.5, 0.5247], ["C", 0.3333, 0.8333, 0.5247], ["C", 0.1667, 1.0, 0.5247], ["C", 0.3333, 0.3333, 0.5247], ["C", 0.5, 0.6667, 0.5247], ["C", 0.5, 0.1667, 0.5247], ["C", 0.6667, 0.5, 0.5247], ["C", 0.8333, 0.8333, 0.5247], ["C", 0.6667, 1.0, 0.5247], ["C", 0.8333, 0.3333, 0.5247], ["C", 0.0, 0.6667, 0.5247], ["C", 0.0, 0.1667, 0.5247], ["Si", 0.1667, 0.5, 0.4837], ["Si", 0.3333, 0.8333, 0.4837], ["Si", 0.1667, 1.0, 0.4837], ["Si", 0.3333, 0.3333, 0.4837], ["Si", 0.5, 0.6667, 0.4837], ["Si", 0.5, 0.1667, 0.4837], ["Si", 0.6667, 0.5, 0.4837], ["Si", 0.8333, 0.8333, 0.4837], ["Si", 0.6667, 1.0, 0.4837], ["Si", 0.8333, 0.3333, 0.4837], ["Si", 0.0, 0.6667, 0.4837], ["Si", 0.0, 0.1667, 0.4837], ["C", 0.1667, 0.6667, 0.4701], ["C", 0.3333, 0.0, 0.4701], ["C", 0.1667, 0.1667, 0.4701], ["C", 0.3333, 0.5, 0.4701], ["C", 0.5, 0.8333, 0.4701], ["C", 0.5, 0.3333, 0.4701], ["C", 0.6667, 0.6667, 0.4701], ["C", 0.8333, 0.0, 0.4701], ["C", 0.6667, 0.1667, 0.4701], ["C", 0.8333, 0.5, 0.4701], ["C", 0.0, 0.8333, 0.4701], ["C", 0.0, 0.3333, 0.4701], ["Si", 0.1667, 0.6667, 0.4293], ["Si", 0.3333, 0.0, 0.4293], ["Si", 0.1667, 0.1667, 0.4293], ["Si", 0.3333, 0.5, 0.4293], ["Si", 0.5, 0.8333, 0.4293], ["Si", 0.5, 0.3333, 0.4293], ["Si", 0.6667, 0.6667, 0.4293], ["Si", 0.8333, 0.0, 0.4293], ["Si", 0.6667, 0.1667, 0.4293], ["Si", 0.8333, 0.5, 0.4293], ["Si", 0.0, 0.8333, 0.4293], ["Si", 0.0, 0.3333, 0.4293], ["C", 1.0, 0.5, 0.4158], ["C", 0.1667, 0.8333, 0.4158], ["C", 0.0, 0.0, 0.4158], ["C", 0.1667, 0.3333, 0.4158], ["C", 0.3333, 0.6667, 0.4158], ["C", 0.3333, 0.1667, 0.4158], ["C", 0.5, 0.5, 0.4158], ["C", 0.6667, 0.8333, 0.4158], ["C", 0.5, 1.0, 0.4158], ["C", 0.6667, 0.3333, 0.4158], ["C", 0.8333, 0.6667, 0.4158], ["C", 0.8333, 0.1667, 0.4158], ["Si", 1.0, 0.5, 0.3748], ["Si", 0.1667, 0.8333, 0.3748], ["Si", 0.0, 0.0, 0.3748], ["Si", 0.1667, 0.3333, 0.3748], ["Si", 0.3333, 0.6667, 0.3748], ["Si", 0.3333, 0.1667, 0.3748], ["Si", 0.5, 0.5, 0.3748], ["Si", 0.6667, 0.8333, 0.3748], ["Si", 0.5, 1.0, 0.3748], ["Si", 0.6667, 0.3333, 0.3748], ["Si", 0.8333, 0.6667, 0.3748], ["Si", 0.8333, 0.1667, 0.3748], ["C", 0.1667, 0.6667, 0.3612], ["C", 0.3333, 0.0, 0.3612], ["C", 0.1667, 0.1667, 0.3612], ["C", 0.3333, 0.5, 0.3612], ["C", 0.5, 0.8333, 0.3612], ["C", 0.5, 0.3333, 0.3612], ["C", 0.6667, 0.6667, 0.3612], ["C", 0.8333, 0.0, 0.3612], ["C", 0.6667, 0.1667, 0.3612], ["C", 0.8333, 0.5, 0.3612], ["C", 0.0, 0.8333, 0.3612], ["C", 0.0, 0.3333, 0.3612], ["H", 0.1667, 0.6667, 0.338], ["H", 0.3333, 0.0, 0.338], ["H", 0.1667, 0.1667, 0.338], ["H", 0.3333, 0.5, 0.338], ["H", 0.5, 0.8333, 0.338], ["H", 0.5, 0.3333, 0.338], ["H", 0.6667, 0.6667, 0.338], ["H", 0.8333, 0.0, 0.338], ["H", 0.6667, 0.1667, 0.338], ["H", 0.8333, 0.5, 0.338], ["H", 0.0, 0.8333, 0.338], ["H", 0.0, 0.3333, 0.338], ["Si", 0.0017, 0.501, 0.9985], ["Si", 0.1665, 0.8391, 0.9993], ["Si", 0.0059, 0.0094, 0.0004], ["Si", 0.1752, 0.3416, 0.0012], ["Si", 0.3386, 0.6707, 0.0], ["Si", 0.3372, 0.1755, 0.0012], ["Si", 0.5054, 0.5018, 0.0001], ["Si", 0.6695, 0.8367, 0.9994], ["Si", 0.4957, 0.0011, 0.9991], ["Si", 0.666, 0.3302, 0.9991], ["Si", 0.8335, 0.6659, 0.9995], ["Si", 0.8373, 0.1687, 0.9998], ["C", 0.1682, 0.6698, 0.0121], ["C", 0.3325, 0.0035, 0.0135], ["C", 0.17, 0.1726, 0.0147], ["C", 0.3406, 0.5065, 0.0142], ["C", 0.5027, 0.8377, 0.0131], ["C", 0.5053, 0.337, 0.0142], ["C", 0.6699, 0.6701, 0.0133], ["C", 0.8357, 0.0024, 0.0135], ["C", 0.6671, 0.1653, 0.0128], ["C", 0.8346, 0.4994, 0.0126], ["C", 0.9996, 0.8361, 0.0128], ["C", 0.0031, 0.3369, 0.0132], ["Si", 0.1666, 0.667, 0.0538], ["Si", 0.3331, 0.0003, 0.0543], ["Si", 0.167, 0.1675, 0.0549], ["Si", 0.3349, 0.5013, 0.0547], ["Si", 0.5006, 0.8342, 0.0542], ["Si", 0.5013, 0.3341, 0.0546], ["Si", 0.6673, 0.6673, 0.0542], ["Si", 0.8335, 0.0002, 0.0543], ["Si", 0.6665, 0.1662, 0.054], ["Si", 0.8334, 0.4997, 0.0539], ["Si", 0.9998, 0.8338, 0.0541], ["Si", 0.0002, 0.3341, 0.0542], ["C", 0.1667, 0.5, 0.0679], ["C", 0.3333, 0.8333, 0.0679], ["C", 0.1667, 1.0, 0.0679], ["C", 0.3333, 0.3333, 0.0679], ["C", 0.5, 0.6667, 0.0679], ["C", 0.5, 0.1667, 0.0679], ["C", 0.6667, 0.5, 0.0679], ["C", 0.8333, 0.8333, 0.0679], ["C", 0.6667, 1.0, 0.0679], ["C", 0.8333, 0.3333, 0.0679], ["C", 0.0, 0.6667, 0.0679], ["C", 0.0, 0.1667, 0.0679], ["Si", 0.1667, 0.5, 0.1089], ["Si", 0.3333, 0.8333, 0.1089], ["Si", 0.1667, 1.0, 0.1089], ["Si", 0.3333, 0.3333, 0.1089], ["Si", 0.5, 0.6667, 0.1089], ["Si", 0.5, 0.1667, 0.1089], ["Si", 0.6667, 0.5, 0.1089], ["Si", 0.8333, 0.8333, 0.1089], ["Si", 0.6667, 1.0, 0.1089], ["Si", 0.8333, 0.3333, 0.1089], ["Si", 0.0, 0.6667, 0.1089], ["Si", 0.0, 0.1667, 0.1089], ["C", 0.1667, 0.6667, 0.1225], ["C", 0.3333, 0.0, 0.1225], ["C", 0.1667, 0.1667, 0.1225], ["C", 0.3333, 0.5, 0.1225], ["C", 0.5, 0.8333, 0.1225], ["C", 0.5, 0.3333, 0.1225], ["C", 0.6667, 0.6667, 0.1225], ["C", 0.8333, 0.0, 0.1225], ["C", 0.6667, 0.1667, 0.1225], ["C", 0.8333, 0.5, 0.1225], ["C", 0.0, 0.8333, 0.1225], ["C", 0.0, 0.3333, 0.1225], ["Si", 0.1667, 0.6667, 0.1634], ["Si", 0.3333, 0.0, 0.1634], ["Si", 0.1667, 0.1667, 0.1634], ["Si", 0.3333, 0.5, 0.1634], ["Si", 0.5, 0.8333, 0.1634], ["Si", 0.5, 0.3333, 0.1634], ["Si", 0.6667, 0.6667, 0.1634], ["Si", 0.8333, 0.0, 0.1634], ["Si", 0.6667, 0.1667, 0.1634], ["Si", 0.8333, 0.5, 0.1634], ["Si", 0.0, 0.8333, 0.1634], ["Si", 0.0, 0.3333, 0.1634], ["C", 1.0, 0.5, 0.1768], ["C", 0.1667, 0.8333, 0.1768], ["C", 0.0, 0.0, 0.1768], ["C", 0.1667, 0.3333, 0.1768], ["C", 0.3333, 0.6667, 0.1768], ["C", 0.3333, 0.1667, 0.1768], ["C", 0.5, 0.5, 0.1768], ["C", 0.6667, 0.8333, 0.1768], ["C", 0.5, 1.0, 0.1768], ["C", 0.6667, 0.3333, 0.1768], ["C", 0.8333, 0.6667, 0.1768], ["C", 0.8333, 0.1667, 0.1768], ["Si", 1.0, 0.5, 0.2178], ["Si", 0.1667, 0.8333, 0.2178], ["Si", 0.0, 0.0, 0.2178], ["Si", 0.1667, 0.3333, 0.2178], ["Si", 0.3333, 0.6667, 0.2178], ["Si", 0.3333, 0.1667, 0.2178], ["Si", 0.5, 0.5, 0.2178], ["Si", 0.6667, 0.8333, 0.2178], ["Si", 0.5, 1.0, 0.2178], ["Si", 0.6667, 0.3333, 0.2178], ["Si", 0.8333, 0.6667, 0.2178], ["Si", 0.8333, 0.1667, 0.2178], ["C", 0.1667, 0.6667, 0.2314], ["C", 0.3333, 0.0, 0.2314], ["C", 0.1667, 0.1667, 0.2314], ["C", 0.3333, 0.5, 0.2314], ["C", 0.5, 0.8333, 0.2314], ["C", 0.5, 0.3333, 0.2314], ["C", 0.6667, 0.6667, 0.2314], ["C", 0.8333, 0.0, 0.2314], ["C", 0.6667, 0.1667, 0.2314], ["C", 0.8333, 0.5, 0.2314], ["C", 0.0, 0.8333, 0.2314], ["C", 0.0, 0.3333, 0.2314], ["H", 0.1667, 0.6667, 0.2546], ["H", 0.3333, 0.0, 0.2546], ["H", 0.1667, 0.1667, 0.2546], ["H", 0.3333, 0.5, 0.2546], ["H", 0.5, 0.8333, 0.2546], ["H", 0.5, 0.3333, 0.2546], ["H", 0.6667, 0.6667, 0.2546], ["H", 0.8333, 0.0, 0.2546], ["H", 0.6667, 0.1667, 0.2546], ["H", 0.8333, 0.5, 0.2546], ["H", 0.0, 0.8333, 0.2546], ["H", 0.0, 0.3333, 0.2546], ["O", 0.8893, 0.0717, 0.7446], ["Pr", 0.6185, 0.2559, 0.7917], ["Pr", 0.9898, 0.685, 0.8566], ["O", 0.6629, 0.3177, 0.9637], ["O", 0.5541, 0.4402, 0.8141], ["O", 0.6781, 0.8401, 0.6292], ["Pr", 0.3071, 0.3456, 0.7953], ["O", 0.8529, 0.2852, 0.9091], ["O", 0.7102, 0.8642, 0.9085], ["Pr", 0.4884, 0.6305, 0.9322], ["O", 0.445, 0.8398, 0.8392], ["O", 0.6609, 0.3477, 0.6287], ["O", 0.023, 0.0877, 0.6796], ["O", 0.5613, 0.3949, 0.7554], ["Pr", 0.5334, 0.3944, 0.8624], ["O", 0.0686, 0.5317, 0.8409], ["O", 0.9611, 0.8159, 0.8132], ["Pr", 0.6943, 0.6006, 0.6615], ["Pr", 0.0293, 0.327, 0.735], ["O", 0.9848, 0.474, 0.626], ["Pr", 0.0674, 0.639, 0.6591], ["O", 0.2689, 0.3605, 0.7392], ["Pr", 0.2327, 0.7842, 0.7316], ["O", 0.2344, 0.7825, 0.7888], ["O", 0.6462, 0.7943, 0.8035], ["O", 0.5232, 0.6091, 0.8762], ["O", 0.3108, 0.5806, 0.8019], ["O", 0.5805, 0.2, 0.8405], ["Hf", 0.0833, 0.539, 0.7943], ["Pr", 0.7496, 0.6361, 0.7914], ["O", 0.4617, 0.7767, 0.7497], ["O", 0.0799, 0.5482, 0.7504], ["O", 0.9912, 0.9956, 0.6275], ["O", 0.8897, 0.0869, 0.8463], ["O", 0.6132, 0.0258, 0.7851], ["O", 0.0005, 0.7194, 0.9056], ["O", 0.7541, 0.8316, 0.6841], ["O", 0.347, 0.6763, 0.9643], ["O", 0.4941, 0.4982, 0.6282], ["O", 0.3427, 0.1942, 0.9665], ["Pr", 0.8174, 0.2716, 0.8611], ["Hf", 0.1782, 0.9472, 0.796], ["O", 0.1621, 0.847, 0.9635], ["Pr", 0.188, 0.6889, 0.9314], ["O", 0.367, 0.1325, 0.7848], ["Pr", 0.8093, 0.466, 0.9307], ["Pr", 0.5541, 0.1788, 0.6626], ["O", 0.6282, 0.0459, 0.8789], ["O", 0.1334, 0.9368, 0.752], ["O", 0.3467, 0.885, 0.8994], ["O", 0.2295, 0.9438, 0.8407], ["Pr", 0.0512, 0.2636, 0.9312], ["O", 0.8311, 0.1533, 0.6276], ["Pr", 0.3564, 0.1787, 0.7311], ["Hf", 0.4624, 0.8069, 0.7951], ["O", 0.5144, 0.5038, 0.9648], ["Pr", 0.472, 0.7903, 0.6635], ["O", 0.6703, 0.8378, 0.9636], ["Pr", 0.2862, 0.0546, 0.931], ["Hf", 0.4269, 0.0077, 0.863], ["O", 0.3098, 0.158, 0.6814], ["Pr", 0.2968, 0.5673, 0.8587], ["Pr", 0.9366, 0.8941, 0.7187], ["Hf", 0.7368, 0.4555, 0.7251], ["O", 0.0181, 0.0289, 0.9651], ["O", 0.1677, 0.8573, 0.6288], ["O", 0.8736, 0.5017, 0.7977], ["O", 0.4723, 0.5834, 0.6854], ["O", 0.8302, 0.6569, 0.9637], ["O", 0.1205, 0.1077, 0.8052], ["O", 0.7605, 0.6579, 0.7395], ["Pr", 0.6572, 0.0395, 0.9321], ["O", 0.3176, 0.6594, 0.6285], ["O", 0.8675, 0.556, 0.6922], ["Pr", 0.6445, 0.0233, 0.7315], ["O", 0.4922, 0.9919, 0.6295], ["O", 0.0838, 0.0733, 0.907], ["O", 0.1563, 0.3252, 0.6264], ["O", 0.2291, 0.513, 0.9069], ["Pr", 0.4897, 0.5802, 0.7322], ["Pr", 0.6693, 0.8642, 0.861], ["O", 0.846, 0.1676, 0.9642], ["O", 0.6887, 0.0496, 0.68], ["O", 0.3772, 0.1562, 0.8824], ["O", 0.7812, 0.4752, 0.8733], ["O", 0.7658, 0.2897, 0.7378], ["O", 0.3218, 0.1629, 0.6282], ["O", 0.0955, 0.8603, 0.6873], ["O", 0.0021, 0.5008, 0.9622], ["O", 0.575, 0.3771, 0.6974], ["Hf", 0.8338, 0.0149, 0.6563], ["O", 0.4781, 0.9969, 0.9635], ["Pr", 0.1365, 0.1051, 0.859], ["Pr", 0.8963, 0.8525, 0.933], ["Pr", 0.8813, 0.0528, 0.7964], ["O", 0.4376, 0.0214, 0.717], ["O", 0.8617, 0.6733, 0.6272], ["O", 0.193, 0.3594, 0.9665], ["Hf", 0.1498, 0.0077, 0.6561], ["Pr", 0.3039, 0.3662, 0.6608], ["O", 0.2829, 0.3445, 0.8466], ["O", 0.0342, 0.3274, 0.7862], ["O", 0.2573, 0.6753, 0.6916]]}, "structure_after_r2scan": {"lattice_angstrom": [[9.228, 5.328, 0.0], [-9.228, 5.328, 0.0], [0.0, 0.0, 46.243]], "sites_fractional": [["Si", 0.9919, 0.4917, 0.593], ["Si", 0.1658, 0.8352, 0.5921], ["Si", 0.9993, 0.9979, 0.5911], ["Si", 0.1611, 0.3303, 0.5926], ["Si", 0.327, 0.6626, 0.5932], ["Si", 0.3294, 0.1653, 0.5917], ["Si", 0.4991, 0.5014, 0.5928], ["Si", 0.6683, 0.8326, 0.592], ["Si", 0.4958, 0.994, 0.5939], ["Si", 0.6647, 0.3351, 0.5933], ["Si", 0.8386, 0.6669, 0.5923], ["Si", 0.831, 0.1634, 0.5944], ["C", 0.1617, 0.6645, 0.58], ["C", 0.3334, 0.9996, 0.5792], ["C", 0.1641, 0.1654, 0.5784], ["C", 0.3307, 0.4984, 0.5796], ["C", 0.4979, 0.8294, 0.5799], ["C", 0.4974, 0.3333, 0.5796], ["C", 0.6681, 0.6658, 0.5795], ["C", 0.8329, 0.9997, 0.5791], ["C", 0.6641, 0.1648, 0.5809], ["C", 0.8304, 0.4977, 0.5786], ["C", 0.0007, 0.8337, 0.5782], ["C", 0.9953, 0.3285, 0.5791], ["Si", 0.1655, 0.6662, 0.5386], ["Si", 0.3336, 0.9999, 0.5383], ["Si", 0.1661, 0.1665, 0.5379], ["Si", 0.3328, 0.4998, 0.5385], ["Si", 0.4995, 0.8325, 0.5386], ["Si", 0.4997, 0.3334, 0.5384], ["Si", 0.6669, 0.6663, 0.5384], ["Si", 0.8334, 0.0004, 0.5382], ["Si", 0.6664, 0.1665, 0.539], ["Si", 0.8326, 0.4993, 0.5382], ["Si", 0.0002, 0.8332, 0.5378], ["Si", 0.9987, 0.332, 0.5384], ["C", 0.1667, 0.5, 0.5247], ["C", 0.3333, 0.8333, 0.5247], ["C", 0.1667, 1.0, 0.5247], ["C", 0.3333, 0.3333, 0.5247], ["C", 0.5, 0.6667, 0.5247], ["C", 0.5, 0.1667, 0.5247], ["C", 0.6667, 0.5, 0.5247], ["C", 0.8333, 0.8333, 0.5247], ["C", 0.6667, 1.0, 0.5247], ["C", 0.8333, 0.3333, 0.5247], ["C", 0.0, 0.6667, 0.5247], ["C", 0.0, 0.1667, 0.5247], ["Si", 0.1667, 0.5, 0.4837], ["Si", 0.3333, 0.8333, 0.4837], ["Si", 0.1667, 1.0, 0.4837], ["Si", 0.3333, 0.3333, 0.4837], ["Si", 0.5, 0.6667, 0.4837], ["Si", 0.5, 0.1667, 0.4837], ["Si", 0.6667, 0.5, 0.4837], ["Si", 0.8333, 0.8333, 0.4837], ["Si", 0.6667, 1.0, 0.4837], ["Si", 0.8333, 0.3333, 0.4837], ["Si", 0.0, 0.6667, 0.4837], ["Si", 0.0, 0.1667, 0.4837], ["C", 0.1667, 0.6667, 0.4701], ["C", 0.3333, 0.0, 0.4701], ["C", 0.1667, 0.1667, 0.4701], ["C", 0.3333, 0.5, 0.4701], ["C", 0.5, 0.8333, 0.4701], ["C", 0.5, 0.3333, 0.4701], ["C", 0.6667, 0.6667, 0.4701], ["C", 0.8333, 0.0, 0.4701], ["C", 0.6667, 0.1667, 0.4701], ["C", 0.8333, 0.5, 0.4701], ["C", 0.0, 0.8333, 0.4701], ["C", 0.0, 0.3333, 0.4701], ["Si", 0.1667, 0.6667, 0.4293], ["Si", 0.3333, 0.0, 0.4293], ["Si", 0.1667, 0.1667, 0.4293], ["Si", 0.3333, 0.5, 0.4293], ["Si", 0.5, 0.8333, 0.4293], ["Si", 0.5, 0.3333, 0.4293], ["Si", 0.6667, 0.6667, 0.4293], ["Si", 0.8333, 0.0, 0.4293], ["Si", 0.6667, 0.1667, 0.4293], ["Si", 0.8333, 0.5, 0.4293], ["Si", 0.0, 0.8333, 0.4293], ["Si", 0.0, 0.3333, 0.4293], ["C", 1.0, 0.5, 0.4158], ["C", 0.1667, 0.8333, 0.4158], ["C", 0.0, 0.0, 0.4158], ["C", 0.1667, 0.3333, 0.4158], ["C", 0.3333, 0.6667, 0.4158], ["C", 0.3333, 0.1667, 0.4158], ["C", 0.5, 0.5, 0.4158], ["C", 0.6667, 0.8333, 0.4158], ["C", 0.5, 1.0, 0.4158], ["C", 0.6667, 0.3333, 0.4158], ["C", 0.8333, 0.6667, 0.4158], ["C", 0.8333, 0.1667, 0.4158], ["Si", 1.0, 0.5, 0.3748], ["Si", 0.1667, 0.8333, 0.3748], ["Si", 0.0, 0.0, 0.3748], ["Si", 0.1667, 0.3333, 0.3748], ["Si", 0.3333, 0.6667, 0.3748], ["Si", 0.3333, 0.1667, 0.3748], ["Si", 0.5, 0.5, 0.3748], ["Si", 0.6667, 0.8333, 0.3748], ["Si", 0.5, 1.0, 0.3748], ["Si", 0.6667, 0.3333, 0.3748], ["Si", 0.8333, 0.6667, 0.3748], ["Si", 0.8333, 0.1667, 0.3748], ["C", 0.1667, 0.6667, 0.3612], ["C", 0.3333, 0.0, 0.3612], ["C", 0.1667, 0.1667, 0.3612], ["C", 0.3333, 0.5, 0.3612], ["C", 0.5, 0.8333, 0.3612], ["C", 0.5, 0.3333, 0.3612], ["C", 0.6667, 0.6667, 0.3612], ["C", 0.8333, 0.0, 0.3612], ["C", 0.6667, 0.1667, 0.3612], ["C", 0.8333, 0.5, 0.3612], ["C", 0.0, 0.8333, 0.3612], ["C", 0.0, 0.3333, 0.3612], ["H", 0.1667, 0.6667, 0.338], ["H", 0.3333, 0.0, 0.338], ["H", 0.1667, 0.1667, 0.338], ["H", 0.3333, 0.5, 0.338], ["H", 0.5, 0.8333, 0.338], ["H", 0.5, 0.3333, 0.338], ["H", 0.6667, 0.6667, 0.338], ["H", 0.8333, 0.0, 0.338], ["H", 0.6667, 0.1667, 0.338], ["H", 0.8333, 0.5, 0.338], ["H", 0.0, 0.8333, 0.338], ["H", 0.0, 0.3333, 0.338], ["Si", 0.0009, 0.499, 0.9993], ["Si", 0.1665, 0.8369, 0.9984], ["Si", 0.0021, 0.007, 0.0004], ["Si", 0.1734, 0.3411, 0.0017], ["Si", 0.3403, 0.6692, 0.0001], ["Si", 0.3331, 0.1731, 0.0007], ["Si", 0.5033, 0.4982, 0.0004], ["Si", 0.6684, 0.8338, 0.9999], ["Si", 0.4984, 0.0007, 0.9991], ["Si", 0.6633, 0.3282, 0.9991], ["Si", 0.831, 0.6609, 0.9991], ["Si", 0.8372, 0.1678, 0.0002], ["C", 0.169, 0.6689, 0.0117], ["C", 0.3325, 0.002, 0.0127], ["C", 0.1672, 0.1705, 0.0146], ["C", 0.3399, 0.5047, 0.0145], ["C", 0.5026, 0.8366, 0.0133], ["C", 0.5023, 0.3334, 0.0142], ["C", 0.6689, 0.6672, 0.0133], ["C", 0.8337, 0.0005, 0.0138], ["C", 0.6674, 0.165, 0.0128], ["C", 0.833, 0.4968, 0.0127], ["C", 0.9989, 0.8338, 0.0119], ["C", 0.0019, 0.3354, 0.0137], ["Si", 0.167, 0.6671, 0.0537], ["Si", 0.333, 0.0001, 0.054], ["Si", 0.1666, 0.1672, 0.0548], ["Si", 0.3349, 0.5011, 0.0548], ["Si", 0.5006, 0.8341, 0.0543], ["Si", 0.5006, 0.3334, 0.0546], ["Si", 0.6672, 0.6668, 0.0542], ["Si", 0.8331, 0.9999, 0.0544], ["Si", 0.6666, 0.1661, 0.054], ["Si", 0.8329, 0.499, 0.054], ["Si", 0.9996, 0.8333, 0.0537], ["Si", 0.9999, 0.3336, 0.0544], ["C", 0.1667, 0.5, 0.0679], ["C", 0.3333, 0.8333, 0.0679], ["C", 0.1667, 1.0, 0.0679], ["C", 0.3333, 0.3333, 0.0679], ["C", 0.5, 0.6667, 0.0679], ["C", 0.5, 0.1667, 0.0679], ["C", 0.6667, 0.5, 0.0679], ["C", 0.8333, 0.8333, 0.0679], ["C", 0.6667, 1.0, 0.0679], ["C", 0.8333, 0.3333, 0.0679], ["C", 0.0, 0.6667, 0.0679], ["C", 0.0, 0.1667, 0.0679], ["Si", 0.1667, 0.5, 0.1089], ["Si", 0.3333, 0.8333, 0.1089], ["Si", 0.1667, 1.0, 0.1089], ["Si", 0.3333, 0.3333, 0.1089], ["Si", 0.5, 0.6667, 0.1089], ["Si", 0.5, 0.1667, 0.1089], ["Si", 0.6667, 0.5, 0.1089], ["Si", 0.8333, 0.8333, 0.1089], ["Si", 0.6667, 1.0, 0.1089], ["Si", 0.8333, 0.3333, 0.1089], ["Si", 0.0, 0.6667, 0.1089], ["Si", 0.0, 0.1667, 0.1089], ["C", 0.1667, 0.6667, 0.1225], ["C", 0.3333, 0.0, 0.1225], ["C", 0.1667, 0.1667, 0.1225], ["C", 0.3333, 0.5, 0.1225], ["C", 0.5, 0.8333, 0.1225], ["C", 0.5, 0.3333, 0.1225], ["C", 0.6667, 0.6667, 0.1225], ["C", 0.8333, 0.0, 0.1225], ["C", 0.6667, 0.1667, 0.1225], ["C", 0.8333, 0.5, 0.1225], ["C", 0.0, 0.8333, 0.1225], ["C", 0.0, 0.3333, 0.1225], ["Si", 0.1667, 0.6667, 0.1634], ["Si", 0.3333, 0.0, 0.1634], ["Si", 0.1667, 0.1667, 0.1634], ["Si", 0.3333, 0.5, 0.1634], ["Si", 0.5, 0.8333, 0.1634], ["Si", 0.5, 0.3333, 0.1634], ["Si", 0.6667, 0.6667, 0.1634], ["Si", 0.8333, 0.0, 0.1634], ["Si", 0.6667, 0.1667, 0.1634], ["Si", 0.8333, 0.5, 0.1634], ["Si", 0.0, 0.8333, 0.1634], ["Si", 0.0, 0.3333, 0.1634], ["C", 1.0, 0.5, 0.1768], ["C", 0.1667, 0.8333, 0.1768], ["C", 0.0, 0.0, 0.1768], ["C", 0.1667, 0.3333, 0.1768], ["C", 0.3333, 0.6667, 0.1768], ["C", 0.3333, 0.1667, 0.1768], ["C", 0.5, 0.5, 0.1768], ["C", 0.6667, 0.8333, 0.1768], ["C", 0.5, 1.0, 0.1768], ["C", 0.6667, 0.3333, 0.1768], ["C", 0.8333, 0.6667, 0.1768], ["C", 0.8333, 0.1667, 0.1768], ["Si", 1.0, 0.5, 0.2178], ["Si", 0.1667, 0.8333, 0.2178], ["Si", 0.0, 0.0, 0.2178], ["Si", 0.1667, 0.3333, 0.2178], ["Si", 0.3333, 0.6667, 0.2178], ["Si", 0.3333, 0.1667, 0.2178], ["Si", 0.5, 0.5, 0.2178], ["Si", 0.6667, 0.8333, 0.2178], ["Si", 0.5, 1.0, 0.2178], ["Si", 0.6667, 0.3333, 0.2178], ["Si", 0.8333, 0.6667, 0.2178], ["Si", 0.8333, 0.1667, 0.2178], ["C", 0.1667, 0.6667, 0.2314], ["C", 0.3333, 0.0, 0.2314], ["C", 0.1667, 0.1667, 0.2314], ["C", 0.3333, 0.5, 0.2314], ["C", 0.5, 0.8333, 0.2314], ["C", 0.5, 0.3333, 0.2314], ["C", 0.6667, 0.6667, 0.2314], ["C", 0.8333, 0.0, 0.2314], ["C", 0.6667, 0.1667, 0.2314], ["C", 0.8333, 0.5, 0.2314], ["C", 0.0, 0.8333, 0.2314], ["C", 0.0, 0.3333, 0.2314], ["H", 0.1667, 0.6667, 0.2546], ["H", 0.3333, 0.0, 0.2546], ["H", 0.1667, 0.1667, 0.2546], ["H", 0.3333, 0.5, 0.2546], ["H", 0.5, 0.8333, 0.2546], ["H", 0.5, 0.3333, 0.2546], ["H", 0.6667, 0.6667, 0.2546], ["H", 0.8333, 0.0, 0.2546], ["H", 0.6667, 0.1667, 0.2546], ["H", 0.8333, 0.5, 0.2546], ["H", 0.0, 0.8333, 0.2546], ["H", 0.0, 0.3333, 0.2546], ["O", 0.8963, 0.017, 0.7458], ["Pr", 0.6227, 0.2148, 0.7917], ["Pr", 0.004, 0.6484, 0.8567], ["O", 0.6555, 0.3134, 0.9636], ["O", 0.5592, 0.4004, 0.8127], ["O", 0.6831, 0.8397, 0.6278], ["Pr", 0.3078, 0.2983, 0.7962], ["O", 0.8668, 0.2612, 0.9095], ["O", 0.7287, 0.836, 0.9098], ["Pr", 0.4989, 0.625, 0.9326], ["O", 0.4515, 0.7977, 0.8411], ["O", 0.6609, 0.3436, 0.6291], ["O", 0.0321, 0.0667, 0.6811], ["O", 0.5836, 0.3522, 0.7535], ["Pr", 0.5435, 0.3622, 0.8616], ["O", 0.0746, 0.488, 0.8407], ["O", 0.9666, 0.7713, 0.816], ["Pr", 0.7046, 0.5519, 0.6613], ["Pr", 0.0412, 0.2725, 0.7368], ["O", 0.977, 0.4742, 0.6277], ["Pr", 0.1048, 0.6483, 0.6585], ["O", 0.2846, 0.3179, 0.7429], ["Pr", 0.2479, 0.7495, 0.7328], ["O", 0.2505, 0.7471, 0.7899], ["O", 0.6607, 0.76, 0.806], ["O", 0.5365, 0.5772, 0.8766], ["O", 0.3229, 0.54, 0.8019], ["O", 0.5925, 0.165, 0.8405], ["Hf", 0.0926, 0.4926, 0.7939], ["Pr", 0.7601, 0.5969, 0.7922], ["O", 0.4785, 0.7402, 0.7513], ["O", 0.1032, 0.5064, 0.7506], ["O", 0.0005, 0.9924, 0.6274], ["O", 0.9001, 0.051, 0.8477], ["O", 0.6267, 0.9896, 0.7868], ["O", 0.0025, 0.6897, 0.9055], ["O", 0.7723, 0.7972, 0.6799], ["O", 0.357, 0.676, 0.9644], ["O", 0.5028, 0.5095, 0.6289], ["O", 0.3279, 0.1872, 0.966], ["Pr", 0.8285, 0.2402, 0.8619], ["Hf", 0.1866, 0.9084, 0.7961], ["O", 0.1641, 0.8421, 0.962], ["Pr", 0.1914, 0.6664, 0.9324], ["O", 0.3708, 0.0959, 0.7848], ["Pr", 0.8176, 0.4452, 0.9313], ["Pr", 0.6155, 0.1596, 0.6603], ["O", 0.6378, 0.0154, 0.8805], ["O", 0.1307, 0.8822, 0.7532], ["O", 0.3598, 0.8621, 0.9016], ["O", 0.239, 0.9086, 0.842], ["Pr", 0.0602, 0.234, 0.9332], ["O", 0.8216, 0.1426, 0.6305], ["Pr", 0.3758, 0.1468, 0.7289], ["Hf", 0.4728, 0.7688, 0.7965], ["O", 0.5123, 0.4938, 0.9653], ["Pr", 0.4924, 0.7453, 0.6625], ["O", 0.668, 0.8325, 0.9641], ["Pr", 0.3242, 0.0477, 0.9327], ["Hf", 0.4375, 0.9748, 0.8646], ["O", 0.3306, 0.1525, 0.6809], ["Pr", 0.3081, 0.5288, 0.8591], ["Pr", 0.9435, 0.8413, 0.7161], ["Hf", 0.7651, 0.4243, 0.7259], ["O", 0.0058, 0.0244, 0.965], ["O", 0.1687, 0.851, 0.6282], ["O", 0.88, 0.4556, 0.7947], ["O", 0.4893, 0.5427, 0.6878], ["O", 0.8271, 0.643, 0.9633], ["O", 0.124, 0.0613, 0.8061], ["O", 0.7589, 0.6253, 0.742], ["Pr", 0.6714, 0.0157, 0.9335], ["O", 0.3156, 0.6587, 0.6288], ["O", 0.9016, 0.5725, 0.6973], ["Pr", 0.6595, 0.986, 0.733], ["O", 0.489, 0.9804, 0.6294], ["O", 0.1099, 0.0552, 0.9086], ["O", 0.1541, 0.3235, 0.6277], ["O", 0.2424, 0.5007, 0.9069], ["Pr", 0.4999, 0.5416, 0.7349], ["Pr", 0.6791, 0.8346, 0.8624], ["O", 0.8484, 0.169, 0.9645], ["O", 0.6872, 0.9984, 0.6817], ["O", 0.3975, 0.1309, 0.8829], ["O", 0.7882, 0.4442, 0.8724], ["O", 0.7964, 0.2546, 0.7351], ["O", 0.3152, 0.161, 0.6274], ["O", 0.1332, 0.8579, 0.6875], ["O", 0.0021, 0.4988, 0.963], ["O", 0.622, 0.335, 0.6958], ["Hf", 0.844, 0.9898, 0.6556], ["O", 0.4897, 0.9992, 0.963], ["Pr", 0.1478, 0.0679, 0.8601], ["Pr", 0.9238, 0.838, 0.9335], ["Pr", 0.8862, 0.005, 0.7976], ["O", 0.4497, 0.9843, 0.7237], ["O", 0.8607, 0.6732, 0.6272], ["O", 0.1905, 0.3669, 0.9672], ["Hf", 0.165, 0.0017, 0.6562], ["Pr", 0.3158, 0.3459, 0.6588], ["O", 0.29, 0.3057, 0.8478], ["O", 0.0427, 0.2808, 0.7878], ["O", 0.2789, 0.6568, 0.6909]]}, "definitions": "The barrier for holes is the channel's valence edge less the insulator's, and that for electrons is the insulator's conduction edge less the channel's. By our own rule, the glass's valence edge passes over one filled level for every 20 anions, which in oxides usually puts it 0.2 to 0.7 eV under the highest, and with nitrogen can put it further. Its conduction edge passes over up to as many empty levels that are spread over fewer than ten atoms.", "notes_on_the_results": {"caveats": ["Half or more of this design's stacks partly crystallised, so its mean barriers aren't those of a wholly amorphous insulator."]}, "run_times": ["r²SCAN and HSE06 on the channel's crystal in our DFT code (8 atoms): 8 s on 16 vCPUs (Intel Xeon).", "melt, quench and vibrations of the glass with PET-MAD, 6 runs (91 atoms): 1,453 to 1,594 s each on 4 vCPUs (AMD EPYC).", "r²SCAN relaxation of the glass in our DFT code, 6 runs (91 atoms): 273 to 526 s each on 16 vCPUs (AMD EPYC, Intel Xeon).", "levels of the glass in our DFT code, once with HSE06 and twice with dielectric-dependent PBE0, 6 runs (91 atoms): 202 to 621 s each on 16 vCPUs (AMD EPYC, Intel Xeon).", "melt and quench of the insulator on the channel with PET-MAD, 10 runs (271 atoms): 1,224 to 1,669 s each on 16 vCPUs (AMD EPYC).", "r²SCAN relaxation of the stack in our DFT code, 10 runs (367 atoms): 248 to 739 s each on 16 vCPUs (AMD EPYC, Intel Xeon)."]}